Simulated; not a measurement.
{"formula": "Zr2VPt9", "space_group": "P4/mmm", "property": "magnetic ground state among collinear orders", "method": {"name": "r²SCAN", "program": "dft", "known_error": "On metals of V to Ni other than oxides and halides in our tests, it told rightly whether a magnet has a net moment or is an antiferromagnet in 82 of 96, made strong magnets' net moments 14% too large on average, and gave moments to 13 of 22 that have no magnetic order. Its competing phases and elements may have used any of our builds. Put on one zero, their energies agreed within 0.13 meV per atom in nine of ten, but about one magnetic run in fifty ended in another state."}, "notes": ["The moments are spins alone, and a site's is that within a sphere whose radius is about 0.4 of its atom's shortest bond.", "A label such as Pt1 counts that element's sites, in the structure's order.", "The values with spin–orbit coupling rest on a further run, with no atom moved and the spins started along c. All the others leave it out.", "The polarisation is averaged over about 0.1 eV.", "Moments that are too large can reverse the polarisation's sign, as they do in iron.", "In our tests r²SCAN made most magnetic metals' net moments too large, a few by over half. A weak moment can be several times too large, and even a large one may not be real."], "caution": "Some of these results are doubtful; see the notes after them.", "values": {"magnetic_order": "ferromagnetic", "kind_of_order_is_decided_in_this_method": false, "net_moment_μB_per_formula_unit": 1.66, "magnetisation_T": 0.1, "site_moments_μB": {"V": 1.78, "Pt1": -0.05, "Pt4": -0.03}, "spin_polarisation_at_fermi_level_percent": 33, "with_spin_orbit": {"sizes_of_spin_moments_μB": {"V": 1.74}, "net_spin_moment_μB_per_formula_unit": 1.64}, "without_it_on_the_same_k_points": {"sizes_of_spin_moments_μB": {"V": 1.75}, "net_spin_moment_μB_per_formula_unit": 1.62}, "list_of_orders": [{"order": "parallel spins", "energy_meV_per_magnetic_atom": 0}, {"order": "spins opposed in none of the V–V pairs at 3.99 Å and all at 11.94 Å", "energy_meV_per_magnetic_atom": 5.8}, {"order": "spins opposed in 1/4 of the V–V pairs at 3.99 Å and none at 11.94 Å", "energy_meV_per_magnetic_atom": 31}, {"order": "spins opposed in half of the V–V pairs at 3.99 Å and none at 11.94 Å", "energy_meV_per_magnetic_atom": 56}, {"order": "spins opposed in all of the V–V pairs at 3.99 Å and all at 11.94 Å", "energy_meV_per_magnetic_atom": 56}]}, "structure": {"cell": {"a": 3.988, "c": 11.943}, "sites": [["Zr", "2g", 0, 0, 0.3291], ["V", "1a", 0, 0, 0], ["Pt", "1c", 0.5, 0.5, 0], ["Pt", "2e", 0, 0.5, 0.5], ["Pt", "2h", 0.5, 0.5, 0.3311], ["Pt", "4i", 0, 0.5, 0.1615]], "relaxed_in": "r²SCAN", "starting_structure": "a calculated one from the Alexandria database"}, "ground_state": {"method": "r²SCAN", "program": "dft", "energy_above_hull_meV_per_atom": 17}, "notes_on_the_results": {"notes": ["By their coarse meshes of k-points, the list's energies can be several meV off.", "The magnetic order is undecided, since the lowest states are too close to rank with confidence. One of them has opposed spins and no net moment, and the values are for another.", "This is the lowest state found from eight collinear starts. The list's distances and energies, per V, are from rougher runs with fewer k-points, on the structure relaxed from parallel spins. With the full k-points, and relaxed only where that promised a gain, the best other state lies 1.9 meV per V higher. The list leaves out further states, from +57 up."]}}